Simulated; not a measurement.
{"step": "SiCl4* → SiCl3* + Cl*", "covered_by": "I*, 8 in the cell, or 5.9 a nm²", "face": "Mo₃Si(110)", "about": "Part of a network of reactions for the thermal atomic layer deposition of Mo3Si on itself. The slab was cut from the crystal at rev-vdW-DF2's lattice (a = 4.891 Å), and is 6.7 Å thick, with its lowest 44% of atoms held and Si outermost. In rev-vdW-DF2 it had the lowest surface energy of 15 endings of 5 low-index faces that aren't polar, each in its smallest cell, at chemical potentials midway between those of the film's equilibria with its two neighbouring solids. In rev-vdW-DF2's tests of this slab with Cl, CO and an adatom, a finer k-mesh than the energies' moved an energy of adsorption by up to 0.008 eV (0.5%), a wider cell (where the site was the same) by 0.005 eV (0.3%), and more held layers by 0.05 eV (3.1%), where the percentages are of those energies' mean size.", "method": "Plane-wave PAW DFT in our DFT code. rev-vdW-DF2 made the structures and vibrations, from starts that learned potentials proposed, and r²SCAN+rVV10, optB88-vdW and RPBE are single points on those structures. optB88-vdW is close kin to rev-vdW-DF2, so their agreement shows little. RPBE has no dispersion, so it binds large fragments too weakly, to the slab and to each other. A star marks what is adsorbed. Energies are electronic, with no zero-point energy unless they say so. PET-MAD ran with D3 dispersion. The slab is Mo48Si24, with its lowest 32 atoms held, in a cell of 1.35 nm² by 27.5 Å, with a dipole correction. Its k-mesh is 2×2 shifted for structures and 3×3 shifted for energies, which are extrapolated from a Gaussian smearing of 0.2 eV. Each energy had a search for lower electronic states. rev-vdW-DF2's also tested for a magnet, and the other methods have spin only where it found one. In a bond or a structure the slab's atoms are marked (s) and the layer's (l), and z is from the slab's highest atom under the layer alone. Atoms count as bonded within 1.22 times the sum of their covalent radii plus 0.1 Å, and hollows of different stacking aren't told apart. Wavenumbers are with the slab held still, so by the reduced mass the stretch of a bond to one of its atoms is too low, by up to about half where that atom is much the lighter. The layer is held still too, so the stretch of a heavy atom's bond to one of its light atoms can be several times too low. The layer's copies are spectators, and whatever the equation names is added to them. Every structure has that same count, which stay whole on the slab but are arranged anew, and its energy is taken against the layer alone, as its own search arranged it, which needn't be the lowest way. What is added can squeeze the spectators into the rest of a small cell, which can cost more than on a wide face at this coverage. Only a metal atom that is added, bare or in a complex, may bond to spectators, and not if one of its ligands is their like. Any other bond to one counts as another species, and so as another step. Whether such a layer would form, or last at a process's temperature, isn't tested here. Each reactant and product is at its lowest found, in a cell of its own with the whole layer. But SiCl4* was sought by landing the free molecule, so a lower form may lie behind a barrier. A path may pass through such a form, and the values still count from the given one.", "the_layer_alone_in_rev-vdW-DF2": {"copies_by_their_bonds": {"I to 1 Mo and 1 Si": 8}}, "search": "The learned potential PET-MAD began 36 scans and 80 guesses with the bonds half made, tried tops in 128 further arrangements of the spectators, and refined the lowest. DFT tried 1 of its lowest paths, and a lower one may exist. Moves between sites, of the spectators too, are taken to be faster than the step.", "known_errors": ["Against 15 barriers of small molecules on Ru, Rh, Ir and NiAl, derived from measurements (three are those of functionals that match molecular beams, one of them RPBE), the mean absolute error was 0.41 eV (46% of the mean size) in rev-vdW-DF2, 0.50 (55%) in r²SCAN+rVV10, 0.35 (39%) in optB88-vdW and 0.16 (18%) in RPBE. On average rev-vdW-DF2 put the 7 from the gas 0.56 eV (77%) too low, the 5 splittings on the surface 0.29 eV (31%) too low and the 3 recombinations 0.28 eV (22%) too high. In rev-vdW-DF2, 29 differences between them of over 0.2 eV (0.87 on average) were 58% off, and 86% had the right sign. So rev-vdW-DF2 missed our pass mark (0.2 eV and 25%, with differences under 50% off and 85% right in sign). RPBE met it. Trends between faces are barely tested. No measured case had a halogen, a precursor or a large ligand, or was on Mo or a silicide.", "That check is of clean faces. Among spectators only two values were checked, water's binding among O on Ru and CO's barrier to burning among O on Rh (with 0.44 of a layer, against the measured 0.5), and the mean absolute error was 0.18 eV (20% of the mean size) in rev-vdW-DF2, 0.33 (37%) in r²SCAN+rVV10, 0.18 (21%) in optB88-vdW and 0.27 (30%) in RPBE. These are too few for a pass.", "A lower arrangement may exist. A fragment that is no step's reactant has seldom had such a start.", "Of 161 random states and tops on covered faces, a search twice as long from another seed found one lower by over 0.1 eV for 29 (18%), by 1.12 eV at most, and only a higher one for 25. It found one for 1 of the 2 that had none.", "In 14 random cases with no spin in the narrower cells, VASP's r²SCAN+rVV10 gave the saddles' heights over their two ends within 0.008 eV of this program's on average (1.0% of their mean size), and 0.04 eV at worst."], "outcome": "The top is a saddle that was converged on DFT's forces, with a negative curvature along its mode. DFT relaxations from its two sides gave the structures before and after it. Those could stop at 0.05 eV/Å, so either may be a shelf and no true minimum. It's the highest point of a path of several stages, not all of which DFT followed. The reactants are still whole on both sides of this saddle, so it only changes how they're bound. A further search went on from there towards the products, and its top lies 0.39 eV lower in rev-vdW-DF2, though that is no converged saddle.", "top_above_the_reactants_eV": {"covered": {"rev-vdW-DF2": 2.6, "r²SCAN+rVV10": 2.9, "optB88-vdW": 2.7, "RPBE": 4.06, "range": "1.46 eV, 48% of their mean size (0.30 eV without RPBE)"}, "clean": {"rev-vdW-DF2": 0.26, "r²SCAN+rVV10": 0.35, "optB88-vdW": 0.33, "RPBE": 0.62}}, "top_above_the_free_molecule_eV": {"covered": {"rev-vdW-DF2": 2.29, "r²SCAN+rVV10": 2.56, "optB88-vdW": 2.27, "RPBE": 4.23, "range": "1.96 eV, 69% of their mean size (0.29 eV without RPBE)", "signs": "agree"}, "clean": {"rev-vdW-DF2": -0.17, "r²SCAN+rVV10": -0.12, "optB88-vdW": -0.21, "RPBE": 0.92}}, "rise_of_the_top_from_the_clean_face_eV": {"rev-vdW-DF2": 2.47, "r²SCAN+rVV10": 2.67, "optB88-vdW": 2.48, "RPBE": 3.31, "range": "0.84 eV, 31% of their mean size (0.20 eV without RPBE)", "signs": "agree"}, "rates": {"about": "By transition-state theory, at kT/h over the highest in free energy of the top and the two sides, with no tunnelling, diffusion or count of equivalent paths. Where two fragments meet, a constant is per site, and is to be multiplied by both coverages. The adsorbate's atoms vibrate harmonically on a rigid slab, with imaginary modes and those under 50 cm⁻¹ raised to that, which understates the entropy of what is loosely bound. They leave out the layer's own vibrations and the entropy of its arrangements. The products apart have no energy here, so no rise to them is counted.", "°C": [200, 300, 400], "forward": {"rev-vdW-DF2_zero_point_change_to_the_top_eV": -0.02, "rev-vdW-DF2_prefactor_over_the_top_at_300_°C_per_s": "2.7e+11", "log10_rate_constant_per_s": {"rev-vdW-DF2": [-16.0, -11.2, -7.8], "r²SCAN+rVV10": [-19.2, -13.9, -10.1], "optB88-vdW": [-17.1, -12.1, -8.6], "RPBE": [-31.6, -24.1, -18.8], "range": [15.6, 12.9, 11.0], "range_without_RPBE": [3.2, 2.7, 2.3]}}, "from_the_gas": {"about": "Of an ideal gas that is trapped at every collision, and then either leaves or takes this step, on 15 sites a nm². It assumes a free way to where the path begins, which may be a ready hole in the layer, so the real chance may be orders of magnitude lower.", "collisions_per_site_and_s_at_10_Pa": [6200.0, 5600.0, 5200.0], "log10_chance_per_collision_if_the_way_in_is_free": {"rev-vdW-DF2": [-29.1, -24.7, -21.5], "r²SCAN+rVV10": [-31.9, -26.9, -23.4], "optB88-vdW": [-28.9, -24.4, -21.3], "RPBE": [-49.7, -41.7, -36.0], "range": [20.8, 17.3, 14.7], "range_without_RPBE": [3.0, 2.5, 2.1]}}}, "in_rev-vdW-DF2": {"apart": {"SiCl4*": "it lies clear of the slab", "Cl*": "Cl to 1 Si"}, "along_the_path": {"before": {"eV_against_the_top_on_the_structures_mesh": -1.33, "parting_Cl1–Si2_Å": 2.06, "bonded": "no bond to the slab"}, "top": {"eV_against_the_top_on_the_structures_mesh": 0.0, "parting_Cl1–Si2_Å": 2.19, "bonded": "Cl to 1 Mo; Cl to 1 Si"}, "after": {"eV_against_the_top_on_the_structures_mesh": -0.39, "parting_Cl1–Si2_Å": 2.21, "bonded": "Cl to 1 Mo; Si to 1 Mo; Cl to 1 Si"}}, "at_the_top": {"bonds_to_the_slab_Å": {"Cl1–Mo(s)": [2.7], "Cl4–Si(s)": [2.71]}, "own_bonds_Å": {"Cl1–Si2": 2.19, "Si2–Cl3": 2.08, "Si2–Cl4": 2.19, "Si2–Cl5": 2.08}, "bader_charge_e": -0.5, "bader_charges_e": {"Cl1": -0.68, "Si2": 2.29, "Cl3": -0.72, "Cl4": -0.68, "Cl5": -0.72}, "work_function_eV": {"the_layer_alone": 4.83, "with_it": 5.13}, "wavenumbers_cm-1": "99i 58 72 85 89 107 160 168 178 181 225 271 411 444 509", "to_the_nearest_spectators_Å": ["Cl4–I(l) 3.37", "Cl1–I(l) 3.47", "Cl5–I(l) 3.49"], "structure_Å": "Cl1 0.00 0.00 2.08; Si2 1.13 1.72 2.83; Cl3 2.35 0.66 4.13; Cl4 2.35 3.54 2.73; Cl5 -0.35 2.46 4.09; Mo(s) 0.62 1.04 -0.34; Si(s) 2.15 3.17 0.05; I(l) 4.94 5.57 2.01; I(l) -3.12 -1.51 2.12; I(l) -0.65 5.22 1.99"}}, "notes": ["On the clean face, the reactants are still whole on both sides of the saddle, so it only changes how they're bound.", "In RPBE the reactant lies above the free molecule at this structure, so barriers and rates from that state mean little there."], "run_times": ["a search for a fragment's layers with the learned potential PET-MAD (84 atoms): 1,198 s on 16 vCPUs (AMD EPYC).", "anneals by molecular dynamics, and relaxations with a learned potential, and not DFT (80 atoms): 90 s on one shared H100.", "relaxations with a learned potential, and not DFT (80 atoms): 1 s on one shared H100.", "rev-vdW-DF2 relaxation of a slab in our DFT code, 4 runs (80 atoms): 54 to 98 s each on 16 vCPUs (AMD EPYC).", "rev-vdW-DF2 single point on a slab in our DFT code, with a search for lower electronic states, 4 runs (80 to 85 atoms): 63 to 419 s each on 16 vCPUs (AMD EPYC, Intel Xeon).", "a search for a fragment's poses with the learned potential PET-MAD (77 atoms): 465 s on 16 vCPUs (AMD EPYC).", "a search for a step's saddles with the learned potential PET-MAD, 3 runs (77 to 85 atoms): 1,128 to 4,639 s each on 16 vCPUs (AMD EPYC).", "a search for a fragment's poses among spectators with the learned potential PET-MAD (85 atoms): 248 s on 16 vCPUs (AMD EPYC).", "rev-vdW-DF2 search for a saddle and its ends in our DFT code, with the learned potential PET-MAD choosing the steps, 2 runs (85 atoms): 1,065 to 1,293 s each on 16 vCPUs (AMD EPYC).", "r²SCAN+rVV10 single point on a slab in our DFT code, with a search for lower electronic states, 2 runs (80 to 85 atoms): 146 to 249 s each on 16 vCPUs (AMD EPYC).", "optB88-vdW single point on a slab in our DFT code, with a search for lower electronic states, 2 runs (80 to 85 atoms): 54 to 243 s each on 16 vCPUs (AMD EPYC, Intel Xeon).", "RPBE single point on a slab in our DFT code, with a search for lower electronic states, 2 runs (80 to 85 atoms): 48 to 168 s each on 16 vCPUs (AMD EPYC, Intel Xeon).", "rev-vdW-DF2 force constants of an adsorbate by finite differences in our DFT code (85 atoms): 1,219 s on 16 vCPUs (Intel Xeon)."]}